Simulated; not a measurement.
{"series": "Ni in place of B at the dislocations of BAs", "what_changes": "the dislocation", "about": "These values are gathered from the members' own records, and the series may have further members that aren't given here. A pair of members is compared in the methods that have both. The methods disagree on it if two put it in opposite orders, each by more than any stated margin, and it's otherwise too close to tell if one is within that margin. Signs are counted likewise. A percentage is null where the mean size is within the margin. Agreement between methods doesn't show that they're right.", "quantities": [{"quantity": "the binding energy at the best place found, with the Fermi level at mid-gap unless a note says otherwise, in eV (positive for attraction)", "methods_and_checks": ["Plane-wave PAW DFT, on periodic arrays of dislocations 1 to 4 nm apart. r²SCAN relaxed the structures, and the other methods are single points. This kind of calculation missed its small check against measurements. In Si, r²SCAN binds neutral O 44% and neutral B 90% more strongly than measured, and neutral Au 53% more weakly, though measurements average over sites. A weaker check of sites, mostly against images of nitride alloys, passed with 9 of 10: in eight cases in GaN, AlN and diamond (four from one experiment) r²SCAN puts the solute on the observed side of the core, as its size alone would, and in GaN it picks the dislocation that gathers more Al, but not the one that gathers more Mg. Binding energies in other hosts, and the charge levels, are unchecked."], "members": [{"member": "90° Shockley partial (As core; double period)", "note": "Its charge is −1 at the core and 0 in the perfect crystal. Its Fermi level is 15% of the way up the gap. Its record lists doubts.", "r²SCAN": 2.07, "HSE06": 2.05, "dielectric-dependent r²SCAN hybrid": 1.95}, {"member": "90° Shockley partial (B core; double period)", "note": "Its charge is 0 at the core and −1 in the perfect crystal. In r²SCAN the clean cell would itself take up charge at that Fermi level, so the neutral line isn't the true reference there.", "r²SCAN": 1.28, "HSE06": 1.27, "dielectric-dependent r²SCAN hybrid": 1.21}, {"member": "30° Shockley partial (As core)", "note": "Its charge is −1 at the core and −1 in the perfect crystal. In r²SCAN the clean cell would itself take up charge at that Fermi level, so the neutral line isn't the true reference there. Its record lists other doubts.", "r²SCAN": 1.91, "HSE06": 1.85, "dielectric-dependent r²SCAN hybrid": 1.82}, {"member": "30° Shockley partial (B core)", "note": "Its charge is −1 at the core and −1 in the perfect crystal. In r²SCAN the clean cell would itself take up charge at that Fermi level, so the neutral line isn't the true reference there. Its record lists other doubts.", "r²SCAN": 1.11, "HSE06": 1.03, "dielectric-dependent r²SCAN hybrid": 0.99}], "agreement": {"margin": 0.03, "all methods": {"on_each_member's_sign": {"agree": 4, "disagree": 0}, "on_each_pair's_order": {"agree": 6, "disagree": 0}}, "HSE06 against r²SCAN": {"on_each_member's_sign": {"agree": 4, "disagree": 0}, "on_each_pair's_order": {"agree": 6, "disagree": 0}, "mean_difference": -0.0425, "mean_absolute_difference_as_percent_of_the_mean_size": 2.7, "mean_absolute_difference_in_changes_between_members_as_percent_of_their_mean_size": 7.1}, "dielectric-dependent r²SCAN hybrid against r²SCAN": {"on_each_member's_sign": {"agree": 4, "disagree": 0}, "on_each_pair's_order": {"agree": 6, "disagree": 0}, "mean_difference": -0.1, "mean_absolute_difference_as_percent_of_the_mean_size": 6.3, "mean_absolute_difference_in_changes_between_members_as_percent_of_their_mean_size": 5.1}}}]}